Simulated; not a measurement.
{"formula": "CsAsF6", "space_group": "R-3", "property": "large polarons", "method": {"name": "r²SCAN, by Fröhlich's model and Feynman's solution of it, from the band masses, the Born charges and the vibrations at Γ", "program": "dft", "known_error": "In our tests on six simple semiconductors and halides, the electrons' coupling lay within 20% of the value that follows from measurements in five (listed by Devreese, arXiv:cond-mat/0004497) and was half of it in CuCl (whose measured phonon we took from memory), and holes, edges of d or f bands and compounds of Pb, Bi or Po weren't tested."}, "notes": ["Spin–orbit coupling is left out. Where an edge is made of the levels of As, other than s levels, it can change that carrier's mass severalfold, and the other values change with the mass.", "Masses are in electron masses, at the polar phonons' energy from each band edge, and α is the Fröhlich coupling. The model leaves out short-range forces, which can trap a carrier whatever its α.", "Here k is in the reciprocal vectors of the cell that is given.", "The remaining notes are on the crystal's structure and ground state.", "The gap of a halide in r²SCAN is typically 25 to 35% too narrow, by our tests."], "caution": "Some of these results are doubtful; see the notes after them.", "values": {"electron_frohlich_coupling": 6.7, "electron_polaron_binding_meV": null, "electron_polaron_mass_m_e": null, "hole_frohlich_coupling": 42.2, "hole_polaron_binding_meV": null, "hole_polaron_mass_m_e": null, "mean_longitudinal_polar_phonon_meV": 25}, "structure": {"cell": {"a": 7.707, "c": 7.913}, "sites": [["Cs", "3a", 0, 0, 0], ["As", "3b", 0, 0, 0.5], ["F", "18f", 0.0512, 0.204, 0.6279]], "relaxed_in": "r²SCAN", "starting_structure": "a calculated one from the Materials Project"}, "ground_state": {"method": "r²SCAN", "program": "dft", "energy_above_hull_meV_per_atom": 0, "magnetic_order": "none"}, "notes_on_the_results": {"notes": ["ε∞ is 2.00 and ε₀ is 4.53, and 1/ε∞ − 1/ε₀, as a mean over directions, is 0.279. The longitudinal polar modes that screen most lie between 11 and 89 meV. One mean stands for them only roughly.", "Electrons, at Γ: the conductivity mass is 0.87, and α uses ⟨√m⟩² = 0.87. Summed over the polar modes, α is 6.70, and with a mean phonon of 25 meV the length √(ħ/2mω) is 13.2 Å. The polaron is bound by 193 meV, and its mass is 10. The polaron's binding and mass count as no value, since so strongly coupled a carrier may well trap itself and hop, which a large polaron's model doesn't describe.", "Holes, at the zone-boundary point k = (0.5, 0, 0.5): the conductivity mass is 23, and α uses ⟨√m⟩² = 35. Summed over the polar modes, α is 42.24, and with a mean phonon of 25 meV the length √(ħ/2mω) is 2.1 Å. The polaron is bound by 4840 meV, and its mass is 3700000. With the band's anisotropy, the coupling is taken to add to the polaron's mass as α = 53.54 would in a round band. By direction and band, the masses run from about 14 to 200 or more, so one mass stands for them only roughly. The polaron's binding and mass count as no value, since so strongly coupled a carrier may well trap itself and hop, which a large polaron's model doesn't describe."]}, "run_times": {"this_property": ["r²SCAN DFPT Γ-point phonons, permittivity and Born charges with their ground state (8 atoms, 81 k-points, further k-points of its own for the field's response): 9 s on 16 vCPUs (AMD EPYC).", "r²SCAN single point with band energies, 4 runs (8 atoms, 81 k-points): from 6 s (bands at 15 k-points) to 18 s (bands at 189 k-points) on 4 vCPUs (AMD EPYC), summing to 44 s.", "Together these used 5.3 vCPU-minutes."]}}